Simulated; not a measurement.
{"formula": "FrMg4Sb3", "space_group": "P4/mmm", "property": "relaxed structure and formation energy", "method": {"name": "r²SCAN+rVV10", "program": "dft", "known_error": "On compounds with a large volume per atom in our tests, it missed measured formation enthalpies by 0.06 eV per atom and volumes by 1.7% on average."}, "notes": ["A learned potential took the relaxation's first steps, and DFT finished it. No distortion of lower symmetry was looked for, except any that an order of spins or orbitals brings, so the crystal may be unstable against one.", "The values with spin–orbit coupling rest on a further run, with no atom moved. All the others leave it out.", "The hull is built from a list of measured and predicted phases of these elements, in the same method. Most of those were relaxed by a learned potential and then loosely by DFT, which in a few left the potential's cell as it was.", "A label such as Sb1 counts that element's sites, in the structure's order.", "Our list of phases has no other structure of this formula, so none was compared.", "Nearly all the compounds of Fr from which the hull is built are copies of like elements' compounds, so a missing competing phase is likelier than usual.", "Francium has no stable isotope, so this crystal is radioactive.", "The gap in r²SCAN+rVV10 is typically 20 to 30% too narrow, by our tests.", "With spin–orbit coupling a gap in r²SCAN+rVV10 is usually too narrow, so it needn't be nearer the real one than the gap without."], "structure": {"cell": {"a": 4.725, "c": 11.499}, "sites": [["Fr", "1a", 0, 0, 0], ["Mg", "4i", 0, 0.5, 0.3421], ["Sb", "1b", 0, 0, 0.5], ["Sb", "2h", 0.5, 0.5, 0.2094]], "relaxed_in": "r²SCAN+rVV10", "before_relaxation": {"source": "a guess, made by putting other elements into another crystal's structure, with its cell estimated from like compounds, by learned potentials and a fit to DFT's volumes", "space_group": "P4/mmm", "cell": {"a": 4.751, "c": 11.533}, "sites": [["Fr", "1a", 0, 0, 0], ["Mg", "4i", 0, 0.5, 0.3406], ["Sb", "1b", 0, 0, 0.5], ["Sb", "2h", 0.5, 0.5, 0.2069]]}}, "values": {"formation_energy_eV_per_atom": -0.621, "energy_above_hull_meV_per_atom": 0, "band_gap_eV": 1.21, "gap_is_direct": false, "least_direct_gap_eV": 1.39, "density_g_per_cm3": 4.43, "volume_Å3_per_atom": 32.09, "magnetic_order": "none", "formation_energy_with_spin_orbit_eV_per_atom": -0.621, "band_gap_with_spin_orbit_eV": 1.01, "least_direct_gap_with_spin_orbit_eV": 1.19, "dimensions_of_bonding": 3, "is_polar": false, "nearest_neighbours_Å": {"Mg–Sb": 2.81, "Fr–Sb": 4.12}, "neighbours": {"Fr": "8 Sb at 4.12 Å, 8 Mg at 4.59 Å and 4 Fr at 4.73 Å", "Mg": "4 Sb (2 at 2.81 and 2 at 2.98 Å) and 5 Mg (4 at 3.34 and 1 at 3.63 Å)", "Sb1": "8 Mg at 2.98 Å [cube]", "Sb2": "4 Mg at 2.81 Å and 4 Fr at 4.12 Å"}, "lowest_mixture_of_other_formulas": [{"formula": "Mg3Sb2", "space_group": "Ia-3", "share_of_atoms": 0.625, "formation_energy_eV_per_atom": -0.492, "structure_is_from": "the Materials Project"}, {"formula": "FrMgSb", "space_group": "P4/nmm", "share_of_atoms": 0.375, "formation_energy_eV_per_atom": -0.714, "structure_is_by_analogy": true}], "energy_above_that_mixture_meV_per_atom": -45}, "notes_on_the_results": {"notes": ["The formation energy is relative to bcc Fr (a calculated form, as the solid has never been made), hcp Mg and rhombohedral Sb.", "The Mg₃Sb₂ in the mixture lies 7 meV per atom below its usual form, which is in space group P-3m1 (COD 1539534).", "The relaxed crystal is itself among the listed phases, one built by analogy with a form of CsMg₄Sb₃.", "No moments survive from a start with parallel spins.", "The band gap is indirect, from a point near k = (0.05, 0.05, 0) to M. The least direct gap lies at Γ. Here k is in the reciprocal axes of the conventional cell."]}, "run_times": {"relaxation_and_ground_state": ["The learned potential PET-MAD, first guess at the structure, which DFT may not use (8 atoms): 11 s on 4 vCPUs (AMD EPYC).", "r²SCAN+rVV10 single point, 3 runs (8 atoms): from 7 s (32 k-points) to 20 s (32 k-points, spin-polarised) on 4 vCPUs (AMD EPYC), summing to 38 s.", "r²SCAN+rVV10 relaxation (8 atoms, 32 k-points, 5 steps): 28 s on 4 vCPUs (AMD EPYC).", "r²SCAN+rVV10 single point with band energies, 2 runs (8 atoms, 32 k-points): 8 s (bands at 15 k-points) and 13 s (bands at 46 k-points) on 4 vCPUs (AMD EPYC).", "r²SCAN+rVV10+SOC single point with band energies, 2 runs (8 atoms, 32 k-points): 31 s (bands at 10 k-points) and 2.1 min (with a search for the band edges over many further k-points) on 16 vCPUs (Intel Xeon).", "Together these used 49 vCPU-minutes."]}}